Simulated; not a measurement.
{"formula": "Co", "space_group": "P6_3/mmc", "property": "core-level shift in X-ray photoemission", "of": {"line": "Co 2p", "reference": "CoTe₂, in space group 164"}, "method": {"name": "r²SCAN without spin–orbit coupling, with a core electron lifted to the Fermi level on one atom in a supercell of 48 atoms, and the valence electrons relaxed (ΔSCF). Our own script subtracts the reference crystal's result", "program": "VASP 6.6.1", "known_error": "Our only tests on magnets were ten lines of Fe, Co, Ni, NiO, Co₃Sn₂S₂, CuBi₂O₄ and VN (to which r²SCAN gives moments), of which divalent Cu's lay 1.5 eV below the measured one, and the others from 0.7 below to 0.4 above, while in ionic oxides without moments most lines were about 1 eV too high."}, "notes": ["A positive shift is a higher binding energy than the reference's. The initial-state part is from the level's depth in the ground state, and the screening part is positive where the hole is screened less well than in the reference. Satellites, vibrations and surfaces are left out.", "The level's depth is from the crystal's own cell, and the screening part from two runs of the supercell with the same settings, with the hole and without. There the hole's atom is a species of its own, and the others may have softer PAW files.", "The reference was calculated at its structure as relaxed in r²SCAN+rVV10.", "The remaining notes are on the crystal's structure and ground state.", "A real form can lie above another if it is made at high pressure or temperature. DFT can also misrank two forms, as r²SCAN puts rutile above anatase, and hcp Co above bcc.", "r²SCAN can give a metal moments that are too large, or that the real one lacks, and can choose the wrong order."], "caution": "Some of these results are doubtful; see the notes after them.", "structure": {"cell": {"a": 2.471, "c": 4.018}, "sites": [["Co", "2c", "1/3", "2/3", 0.25]], "relaxed_in": "r²SCAN", "starting_structure": "a measured one from the Crystallography Open Database"}, "values": {"binding_energy_from_the_fermi_level_eV": 778.37, "binding_energy_shift_eV": 0.31, "initial_state_part_eV": 0.81, "screening_part_eV": -0.51, "counted_from": "the Fermi level", "reference_counted_from": "the Fermi level"}, "measured": ["The measured binding energy of the core level of its Co atoms is 778.3 eV, for the 2p3/2 line, counted from the Fermi level, by x-ray photoemission, on a sputtered and annealed pure metal (Kasatikov et al., arXiv:2009.11398, 2020)."], "ground_state": {"method": "r²SCAN", "program": "our DFT code", "energy_above_hull_meV_per_atom": 34, "magnetic_order": "ferromagnetic"}, "notes_on_the_results": {"notes": ["The spins were started in the crystal's ferromagnetic order. The reference, CoTe₂, is calculated with no moments allowed, so any shift includes what the moments themselves do. The calculated moment on Co, if it is real, would split the line into a multiplet. That is left out, since the level is averaged over both spins, so a spectrum's tallest peak may lie elsewhere. The hole changes its atom's valence moment from 1.9 to 0.7 μB. A real line then has satellites, and this is the energy of its best screened part.", "The remaining notes are on the crystal's structure and ground state.", "The crystal lies 34 meV per atom above another structure of this formula, one from the Materials Project in space group Im-3m."]}, "run_times": {"this_property": ["VASP, r²SCAN ground state with its core levels, 2 runs: 63 s (2 atoms, 12,393 k-points, spin-polarised) and 1.9 min (3 atoms, 3,600 k-points) on 16 vCPUs.", "VASP, r²SCAN ΔSCF core-level binding energy from a ground state and a core-hole run, 2 runs: 18 min (54 atoms, 25 k-points) and 23 min (48 atoms, 4×4×4 k-mesh, spin-polarised) on 16 vCPUs (AMD EPYC).", "Together these used 12 vCPU-hours.", "Its runs, timed or not, include those on its reference."]}}